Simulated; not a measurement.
{"formula": "RbSnIO6", "space_group": "P6_322", "property": "electronic permittivity and Born charges", "method": {"name": "HSE06 perturbation theory, with the ions held, on the structure from r²SCAN", "program": "dft", "known_error": "In our tests of HSE06 on 19 crystals without moments, the electronic permittivity was typically 2% from the measured one, and at worst 35% too low."}, "notes": ["The indices and the reflectance, at normal incidence, hold well below the gap and above the vibrations, and the polarisability is by Clausius and Mossotti's relation. A single permittivity is a mean over directions, and the single index and the reflectance follow from the mean electronic permittivity. The principal indices are listed lowest first, and the birefringence is their spread.", "Tensors have x along a and y in the plane of a and b, and a Born tensor is that of the atom at its site's listed position, with a row for each direction of the field.", "The structure's stability wasn't tested in HSE06.", "The values leave out spin–orbit coupling.", "The remaining notes are on the crystal's structure and ground state.", "The gap in r²SCAN is typically 20 to 30% too narrow, by our tests."], "structure": {"cell": {"a": 5.306, "c": 12.652}, "sites": [["Rb", "2a", 0, 0, 0], ["Sn", "2c", "1/3", "2/3", 0.25], ["I", "2d", "1/3", "2/3", 0.75], ["O", "12i", 0.0254, 0.3944, 0.8364]], "relaxed_in": "r²SCAN", "starting_structure": "a calculated one from the Materials Project"}, "values": {"electronic_permittivity": 2.75, "refractive_index": 1.66, "principal_refractive_indices": [1.517, 1.727, 1.727], "birefringence": 0.21, "reflectance_below_the_gap": 0.062, "electronic_polarisability_Å3_per_formula_unit": 13.6, "electronic_permittivity_tensor": [[2.98, 0, 0], [0, 2.98, 0], [0, 0, 2.3]], "born_charges_e": [{"site": "Rb", "mean": 1.31, "tensor": [[1.12, 0, 0], [0, 1.12, 0], [0, 0, 1.7]]}, {"site": "Sn", "mean": 3.73, "tensor": [[4.67, 0, 0], [0, 4.67, 0], [0, 0, 1.86]]}, {"site": "I", "mean": 4.71, "tensor": [[5.6, 0, 0], [0, 5.6, 0], [0, 0, 2.93]]}, {"site": "O", "mean": -1.63, "tensor": [[-2.11, -0.56, 0.06], [-0.57, -1.68, 0.24], [0, 0.26, -1.08]]}]}, "ground_state": {"method": "r²SCAN", "program": "dft", "energy_above_hull_meV_per_atom": 38, "magnetic_order": "none"}, "run_times": {"this_property": ["HSE06 single point (18 atoms, 18 k-points): 12 s on 16 vCPUs (AMD EPYC).", "HSE06 DFPT permittivity and Born charges with their ground state (18 atoms, 18 k-points, further k-points of its own for the field's response): 68 s on 16 vCPUs (Intel Xeon).", "Together these used 21 vCPU-minutes."]}}